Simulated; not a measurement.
{"defect": "a vacancy of Ge", "place": "0.9 Å into the Ge from interface 1, Ge(001) under GeO₂", "stack": "GeO₂ on Ge(001)", "series": ["the Ge vacancy in a stack of GeO₂ on Ge(001), by its depth at interface 1, Ge(001) under GeO₂"], "model": "The clean cell has 193 atoms and is 11.4 × 11.4 Å in the plane. It repeats 18 Å of Ge and 11 Å of amorphous GeO₂, with no vacuum. In the plane the Ge has r²SCAN's lattice constant (a = 5.677 Å). The film is one small, fully bonded network of about 3.6 g/cm³, which stands in for the glass. The channel's atoms with one, two and three bonds to O number 4, 4 and 0 at interface 1, and 1, 4 and 3 at interface 2. The cell is one of 48 networks that were annealed by switching bonds under a model of springs, with six H atoms on chosen sorts of site. The learned potential PET-MAD relaxed the lowest, and r²SCAN chose among eight for a low energy, a clean gap, a small field in the channel and a usual density. The cell was aged until 47 anneals and pushes with PET-MAD proposed nothing that r²SCAN put 0.01 eV lower. r²SCAN then relaxed its atoms and its period. A real interface has many local structures, and this is only one.", "method": "Plane-wave PAW DFT in our DFT code, with waves that fade out about a cutoff of 510 eV and end at 561, the one k-point (¼, ¼, ¼) and 0.01 eV of Gaussian smearing. The meta-GGA r²SCAN and the screened hybrid HSE06 each relaxed all the atoms, at a fixed lattice. The learned potential PET-MAD, which knows no charge, relaxed 100 starts near this site and proposed 30 forms. Rough neutral single points, and then the relaxed states' orbitals, suggested which charges could be stable with the Fermi level between about -1.6 and 1.6 eV on HSE06's scale below. No charge past ±4 was tried, nor past ±2 in a cell that differs from the clean one only by an O atom or an added H. r²SCAN relaxed the likeliest forms, and some that were built by rule, with the charge +4, +3, +2, +1, 0, −1, −2, −3 or −4. In each charge that it held, it also relaxed any new form among the lowest two that another learned potential found from those forms and 32 or more distortions. That search had two rounds, whose starts and forms are counted together, repeats included. The second had more and other distortions, and handed up to twice as many forms to r²SCAN. In the end, in the model of the images, one Gaussian and its dipole were replaced, unless that gave a lower energy, by three Gaussian charges of either sign, at the defect's centre and 4 Å above and below it, which add up to its own and are fitted to the far atoms' potential. The forms were then ranked again. HSE06 relaxed the lowest of them and further starts, with the charge 0, −1, −2, −3 or −4. Each charge's lowest state was then solved again, in every functional, with a free spin and a search for lower electronic states. A charge counts only if it stays at the defect. Its periodic images are removed by this study's own solution of Komsa and Pasquarello's model, with a Gaussian charge and a fitted dipole between layers of calculated permittivity, lined up at the far atoms. As a check, HSE06 relaxed each state again in a cell of twice the area, without that search. A layer's band edges are calculated apart, in the same functional on a k-mesh, and lined up by the potential at its inner atoms. They are the bulk material's, and lack a thin layer's confinement, though a monolayer's are those of the lone sheet. A crystal's have r²SCAN's shift from spin–orbit coupling, which nothing else has, and a glass's lie in the tails of its bands. No energy has vibrations or temperature.", "known_errors": "Against 10 measured levels of dangling bonds at Si and SiC under SiO₂, HSE06 was 0.58 eV off on average (28% of the gap). That failed our check, as it did no better between like cases than predicting no change. On Si its +1/0 levels were on average 0.31 eV too low (28%), and its 0/−1 levels 0.13 eV too high (12%). On SiC those of a C adatom over a second-layer C, which may not be the measured centre, were 2.01 eV too high (62%). Against 46 measured levels of main-group defects in bulk crystals, placed in the middle of such stacks' channels, HSE06 gave a value for 43, and was 0.13 eV off on average (7% of the gap). That missed our marks, but beat predicting no change between like cases. Against 24 measured levels of transition metals placed likewise, HSE06 was 0.18 eV off on average (13% of the gap). That passed our check. Against 9 measured levels in insulators, which are less surely assigned, HSE06 gave a value for 7, and was 0.54 eV off on average (8% of the insulator's calculated gap), mostly too low. That missed our marks, but beat predicting no change between like cases. Against 36 measured valence offsets at insulators, HSE06 was 0.73 eV off on average (36% of their size), mostly too low. That missed our marks, but beat predicting no change between like cases. HSE06's isotropic hyperfine couplings were a median of 22% from 9 measured ones. That missed our marks, but beat predicting no change between like cases. This stack's HSE06 barrier for holes from Ge into amorphous GeO₂, as a mean over its interfaces, is 0.64 eV (16%) under the median of 3 laboratories' measurements, which span 0.9 eV. A 4×4 k-mesh moved r²SCAN's formation energies of seven defects by up to 0.03 eV (about 1%) in a stack on Si that is 12 Å wide, and a Si vacancy's by 0.18 eV (about 5%) in one of 11 Å. The search for forms had one round unless the method says two, and it can miss a lower one, above all in a glass. After one round, a harder search put some charge over 0.1 eV lower in r²SCAN in 18 of 70 random defects, by 0.55 eV on average (19% of those formation energies) and up to 1.3. After two, a third round did so in 8 of 50 others, by 0.47 eV on average (23% of those formation energies) and up to 1.0. A state with fewer than two unpaired electrons had our DFT code's light search for lower electronic states, and its standard one lowered none of 180 such states. In 139 defects, VASP's r²SCAN levels on the same structures differed by 0.02 eV on average (0.8% of the first layer's HSE06 gap).", "notes": ["In HSE06's charge −4 every held start rebonded, so that the defect left the site at which it was made, or spread into the glass. A level to a charge that stayed includes that rearrangement, which needn't be undone when the carrier returns.", "In HSE06's charge 0 a neighbouring O has moved into the vacant site and left its own, which makes another defect. So a level between such a charge and another joins two different defects.", "In HSE06 these atoms have left their sites in the clean stack, by up to 2.9 Å: in charge 0 and −3, O181; in charge −1 and −2, O170 and O181. The energies and levels of such a charge include that rearrangement.", "In charge −1 and −2 the atoms ended in different forms in HSE06 and r²SCAN, so part of their difference is one of structure.", "A cell of twice the area moves HSE06's energy of charge 0 by +0.41 eV, −1 by +0.26 eV, −2 by +0.23 eV and −3 by +0.15 eV, so the values aren't converged to better than that.", "At a level outside the gap of Ge, one of the two charges would in time give its carrier to those bands. It stays at the defect here, since this thin cell's gap is wider or its own atoms hold it."], "conventions": "Edges, levels and orbitals count from each functional's own valence edge of Ge, where that layer comes nearest to the defect. A formation energy has the Fermi level there, and exchanges atoms with Ge. A solid element has its r²SCAN structure, a dense k-mesh, and no spin unless it's Cr, Mn, Fe, Co or Ni. Atoms keep their numbers in the clean stack. The near atoms' places count from the defect's centre, with z across the layers. Each is at its periodic image nearest that, so a bond may cross the cell's edge. An IAO charge is an atom's charge in our DFT code's intrinsic atomic orbitals. A distortion includes any shift of whole layers against each other, which so small a cell can exaggerate.", "band_edges_eV": {"r²SCAN": {"Ge": {"valence": 0.0, "conduction": 0.26}, "amorphous GeO₂": {"valence": -2.88, "conduction": 1.06}}, "G₀W₀ from HSE06, in the bulk crystal, on HSE06's scale, with no like correction to the defect's levels": {"known_error": "G₀W₀'s edges aren't shown to be better than the hybrids'.", "Ge": {"valence": -0.51, "conduction": 0.27}}}, "lowest held charges as the Fermi level rises through the gap of Ge": {"r²SCAN": ["0"]}, "charge_transition_levels": [{"charges": "0/−1", "eV": {"r²SCAN": 0.76}, "against Ge": {"over the conduction edge": ["HSE06", "HISS", "TASK", "r²SCAN"]}}, {"charges": "0/−2", "eV": {"r²SCAN": 0.49}, "against Ge": {"over the conduction edge": ["HSE06", "HISS", "r²SCAN"], "in the gap": ["TASK"]}}, {"charges": "−1/−2", "eV": {"r²SCAN": 0.23}, "against Ge": {"in the gap": ["HSE06", "HISS", "TASK", "r²SCAN"]}}, {"charges": "−2/−3", "eV": {"r²SCAN": 0.81}, "against Ge": {"over the conduction edge": ["HSE06", "HISS", "TASK", "r²SCAN"]}}, {"charges": "−3/−4", "eV": {"r²SCAN": 0.77}, "against Ge": {"over the conduction edge": ["HSE06", "HISS", "TASK", "r²SCAN"]}}], "U = E(q+1) + E(q−1) − 2E(q), in eV, by q": {"−2": {"r²SCAN": 0.58}, "−3": {"r²SCAN": -0.04}}, "charge_states": [{"charge": "0", "formation_energy_eV": {"r²SCAN": 1.28}, "higher_forms_without_the_electronic_search": {"r²SCAN": [{"eV_higher": 0.33, "net_spin_moment_mu_B": 0, "new_bonds_angstrom": {"Ge84–Ge85": 2.71, "Ge84–O170": 1.84, "Ge84–O181": 1.8, "Ge92–O181": 1.77, "Ge121–O186": 1.88}, "broken_bonds_angstrom": {"Ge79–Ge84": 2.93, "Ge84–Ge92": 3.41, "Ge121–O181": 4.38}}, {"eV_higher": 0.4, "net_spin_moment_mu_B": 0, "new_bonds_angstrom": {"Ge84–O170": 1.85, "Ge92–O181": 1.77, "Ge97–O181": 1.74, "Ge121–O186": 1.88}, "broken_bonds_angstrom": {"Ge79–Ge84": 2.9, "Ge92–Ge97": 3.36, "Ge121–O181": 3.46}}, {"net_spin_moment_mu_B": 0, "new_bonds_angstrom": {"Ge84–O170": 1.82, "Ge84–O181": 1.82, "Ge85–O181": 1.81, "Ge121–O186": 1.89}, "broken_bonds_angstrom": {"Ge79–Ge84": 2.99, "Ge121–O181": 5.27}}, {"eV_higher": 0.63, "net_spin_moment_mu_B": 0, "new_bonds_angstrom": {"Ge84–Ge85": 2.7, "Ge84–O181": 1.8, "Ge85–O170": 1.89, "Ge92–O181": 1.78, "Ge121–O186": 1.87}, "broken_bonds_angstrom": {"Ge80–Ge85": 2.83, "Ge84–Ge92": 3.37, "Ge121–O181": 4.62}}, {"eV_higher": 0.8, "net_spin_moment_mu_B": 0, "new_bonds_angstrom": {"Ge84–O170": 1.81, "Ge85–O170": 1.81, "Ge119–O181": 1.86, "Ge121–O186": 1.93, "Ge125–O167": 1.83}, "broken_bonds_angstrom": {"Ge90–O170": 3.83}}, {"eV_higher": 1.08, "net_spin_moment_mu_B": 0, "new_bonds_angstrom": {"Ge84–O170": 1.81, "Ge84–O181": 1.84, "Ge85–O170": 1.81}, "broken_bonds_angstrom": {"Ge76–Ge84": 3.05, "Ge90–O170": 3.68}}, {"eV_higher": 1.53, "net_spin_moment_mu_B": 0, "new_bonds_angstrom": {"Ge84–O181": 1.87, "Ge85–O170": 1.86}}, {"eV_higher": 1.63, "net_spin_moment_mu_B": 0, "new_bonds_angstrom": {"Ge84–O170": 2.06, "Ge84–O181": 1.87, "Ge85–O170": 2.0}, "broken_bonds_angstrom": {"Ge76–Ge84": 2.89}}, {"eV_higher": 1.75, "net_spin_moment_mu_B": 0, "new_bonds_angstrom": {"Ge84–O170": 1.79, "Ge84–O181": 1.88, "Ge92–O181": 1.78, "Ge121–O186": 1.88}, "broken_bonds_angstrom": {"Ge76–Ge84": 3.93, "Ge79–Ge84": 4.04, "Ge84–Ge92": 3.27, "Ge121–O181": 4.98}}, {"eV_higher": 2.05, "net_spin_moment_mu_B": 0, "new_bonds_angstrom": {"Ge84–O170": 1.85, "Ge85–O181": 1.88}, "broken_bonds_angstrom": {"Ge79–Ge84": 2.84}}]}}, {"charge": "−1", "formation_energy_eV": {"r²SCAN": 2.03}, "higher_forms_without_the_electronic_search": {"r²SCAN": [{"eV_higher": 0.24, "net_spin_moment_mu_B": 1, "new_bonds_angstrom": {"Ge84–O170": 1.84, "Ge119–O181": 1.87, "Ge121–O186": 1.94, "Ge125–O167": 1.82}}, {"eV_higher": 0.34, "net_spin_moment_mu_B": 1, "new_bonds_angstrom": {"Ge85–O170": 1.85, "Ge119–O181": 1.87, "Ge121–O186": 1.95, "Ge125–O167": 1.82}}, {"eV_higher": 0.4, "net_spin_moment_mu_B": 1, "new_bonds_angstrom": {"Ge84–O170": 1.81, "Ge84–O181": 1.86, "Ge85–O170": 1.81}, "broken_bonds_angstrom": {"Ge76–Ge84": 3.04, "Ge90–O170": 3.3}}, {"net_spin_moment_mu_B": 1, "new_bonds_angstrom": {"Ge84–O170": 1.82, "Ge84–O181": 1.87}, "broken_bonds_angstrom": {"Ge79–Ge84": 3.08}}, {"eV_higher": 0.83, "net_spin_moment_mu_B": 1, "new_bonds_angstrom": {"Ge84–O170": 1.79, "Ge84–O181": 1.87, "Ge92–O181": 1.77, "Ge121–O186": 1.89}, "broken_bonds_angstrom": {"Ge76–Ge84": 3.91, "Ge79–Ge84": 3.88, "Ge84–Ge92": 3.25, "Ge121–O181": 4.98}}, {"eV_higher": 1.39, "net_spin_moment_mu_B": 1, "new_bonds_angstrom": {"Ge84–O170": 1.87, "Ge85–O181": 1.92}, "broken_bonds_angstrom": {"Ge77–Ge85": 2.97}}]}}, {"charge": "−2", "formation_energy_eV": {"r²SCAN": 2.26}, "higher_forms_without_the_electronic_search": {"r²SCAN": [{"eV_higher": 0.06, "net_spin_moment_mu_B": 0, "new_bonds_angstrom": {"Ge84–O170": 1.83, "Ge119–O181": 1.87, "Ge121–O186": 1.96, "Ge125–O167": 1.82}, "broken_bonds_angstrom": {"Ge79–Ge84": 2.94}}, {"eV_higher": 0.24, "net_spin_moment_mu_B": 0, "new_bonds_angstrom": {"Ge85–O170": 1.85, "Ge119–O181": 1.86, "Ge121–O186": 1.98, "Ge125–O167": 1.82}}, {"eV_higher": 0.3, "net_spin_moment_mu_B": 0, "new_bonds_angstrom": {"Ge84–O170": 1.78, "Ge84–O181": 1.96, "Ge119–O181": 2.11, "Ge121–O186": 2.19, "Ge125–O167": 1.97}, "broken_bonds_angstrom": {"Ge76–Ge84": 3.56, "Ge79–Ge84": 3.69, "Ge84–Ge92": 2.97}}, {"eV_higher": 0.59, "net_spin_moment_mu_B": 0, "new_bonds_angstrom": {"Ge84–O170": 1.8, "Ge84–O181": 1.86, "Ge85–O170": 1.8}, "broken_bonds_angstrom": {"Ge76–Ge84": 3.05, "Ge90–O170": 3.12}}, {"net_spin_moment_mu_B": 0, "new_bonds_angstrom": {"Ge84–O170": 1.8, "Ge84–O181": 1.86, "Ge92–O181": 1.76, "Ge121–O186": 1.9}, "broken_bonds_angstrom": {"Ge76–Ge84": 3.74, "Ge79–Ge84": 3.89, "Ge84–Ge92": 3.32, "Ge121–O181": 4.82}}]}}, {"charge": "−3", "formation_energy_eV": {"r²SCAN": 3.07}}, {"charge": "−4", "formation_energy_eV": {"r²SCAN": 3.84}, "higher_forms_without_the_electronic_search": {"r²SCAN": [{"eV_higher": 0.56, "net_spin_moment_mu_B": 0, "new_bonds_angstrom": {"Ge84–O170": 1.77, "Ge84–O181": 1.95, "Ge85–O170": 1.81, "Ge119–O181": 2.04, "Ge121–O186": 2.05, "Ge125–O167": 1.91}, "broken_bonds_angstrom": {"Ge76–Ge84": 4.18, "Ge79–Ge84": 3.35, "Ge84–Ge92": 3.05, "Ge90–O170": 3.4}}, {"eV_higher": 1.28, "net_spin_moment_mu_B": 0, "new_bonds_angstrom": {"Ge84–O181": 1.92, "Ge85–O170": 1.9}, "broken_bonds_angstrom": {"Ge76–Ge84": 2.94, "Ge80–Ge85": 2.89}}]}}], "charges_tried_and_not_held": {"r²SCAN": {"+4": "a hole lay in the stack's own filled states, wholly or in part", "+3": "a hole lay in the stack's own filled states, wholly or in part", "+2": "a hole lay in the stack's own filled states, wholly or in part", "+1": "a hole lay in the stack's own filled states, wholly or in part"}}, "agreement_of_the_functionals": {"formation_energies_of_one_sign": "5 of 5"}, "run_times": ["r²SCAN relaxation in our DFT code (193 atoms): 119 s on 16 vCPUs (AMD EPYC).", "search of the defect's forms with the learned potential PET-MAD, 2 runs (192 atoms): 254 to 414 s each on 16 vCPUs (AMD EPYC).", "r²SCAN single point with a search for lower states in our DFT code (193 atoms): 159 s on 16 vCPUs (AMD EPYC).", "r²SCAN rough single points on the proposed forms in our DFT code, 9 runs (192 atoms): 46 to 191 s each on 16 vCPUs (AMD EPYC 9755, Intel Xeon 6975P-C).", "r²SCAN relaxation in our DFT code, 68 runs (192 to 193 atoms): 12 to 41 s each on one H100.", "relaxations with a learned potential, and not DFT, 10 runs (192 atoms): 5 to 23 s each on one shared H100.", "r²SCAN single point with a search for lower states in our DFT code, 6 runs (192 atoms): 13 to 21 s each on one H100.", "HSE06 relaxation in our DFT code (193 atoms): 317 s on 32 vCPUs (AMD EPYC).", "HSE06 single point with a search for lower states in our DFT code (193 atoms): 48 s on one H200.", "HSE06 relaxation in our DFT code, 15 runs (192 to 385 atoms): 20 to 146 s each on one H100.", "HSE06 single point with a search for lower states in our DFT code, 9 runs (192 atoms): 42 to 70 s each on one H100.", "HISS single point with a search for lower states in our DFT code, 5 runs (192 atoms): 58 to 78 s each on one H100.", "HISS single point with a search for lower states in our DFT code (193 atoms): 60 s on one H200.", "TASK single point with a search for lower states in our DFT code, 5 runs (192 atoms): 13 to 21 s each on one H100.", "TASK single point with a search for lower states in our DFT code (193 atoms): 150 s on 16 vCPUs (AMD EPYC).", "HSE06 relaxation in our DFT code (386 atoms): 55 s on one H200."]}